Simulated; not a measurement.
{"formula": "Fr2Cu3NiF10", "space_group": "P-1", "property": "band gap", "method": {"name": "HSE06, without phonons or spin–orbit coupling, but for the values that name the coupling", "program": "dft", "known_error": "In our tests on 44 magnetic insulators of 3d metals, HSE06 missed the measured gap, mostly an edge of absorption, by 0.7 eV on average, and was usually too wide."}, "notes": ["The least direct gap is taken within one spin.", "Excitations within a partly filled d shell can absorb light far below this gap.", "That is with the moments along c, and is only an estimate, since a magnet's band edges may be other states in the two methods.", "The remaining notes are on the crystal's structure and ground state.", "Nearly all the compounds of Fr from which the hull is built are copies of like elements' compounds, so a missing competing phase is likelier than usual.", "r²SCAN+U can choose the wrong magnetic order, or give one to a crystal that really has none."], "structure": {"cell": {"a": 6.499, "b": 7.059, "c": 7.195, "alpha": 61.9, "beta": 62.74, "gamma": 68.31}, "sites": [["Fr", "2i", 0.3993, 0.3696, 0.3687], ["Cu", "1a", 0, 0, 0], ["Cu", "1c", 0, 0.5, 0], ["Cu", "1d", 0.5, 0, 0], ["Ni", "1b", 0, 0, 0.5], ["F", "2i", 0.0306, 0.6743, 0.6936], ["F", "2i", 0.1089, 0.0349, 0.6967], ["F", "2i", 0.2132, 0.276, 0.9037], ["F", "2i", 0.306, 0.8284, 0.0145], ["F", "2i", 0.338, 0.9511, 0.3079]], "relaxed_in": "r²SCAN+U (U = 2.4 eV on Ni)", "starting_structure": "a guess, made by putting other elements into another crystal's structure, with its cell estimated from like compounds, by learned potentials and a fit to DFT's volumes"}, "values": {"band_gap_eV": 4.29, "gap_type": "between opposite spins", "valence_top_at": "Γ", "conduction_bottom_at": "Γ", "least_direct_gap_eV": 4.44, "least_direct_gap_at": "Γ", "band_gap_with_spin_orbit_eV": 4.28, "sizes_of_the_largest_moments_within_atomic_spheres_μB": {"Ni": 1.75, "Cu": 0.82}}, "ground_state": {"method": "r²SCAN+U", "program": "dft", "energy_above_hull_meV_per_atom": 0, "band_gap_eV": 1.23, "band_gap_with_spin_orbit_eV": 1.23, "magnetic_order": "ferrimagnetic"}, "notes_on_the_results": {"notes": ["The valence top is in the majority spin, and the conduction bottom in the other.", "The gap with spin–orbit coupling is HSE06's, less the 0.01 eV that the coupling takes from the gap in r²SCAN+U on this structure."]}, "run_times": {"this_property": ["HSE06 single point with band energies (16 atoms, 36 k-points, bands at 7 k-points, spin-polarised): 74 s on 32 vCPUs (Intel Xeon)."]}}